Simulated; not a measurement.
{"formula": "MgZn2N2", "space_group": "P-3m1", "property": "point defect", "of": {"defect": "interstitial H"}, "method": {"name": "r²SCAN supercell at one k-point, searched from several starting structures in PBEsol, corrected for its size, and set against HSE06's band edges", "program": "VASP 6.6.1, with our DFT code for the band edges and the permittivity, and pydefect 0.10.1 for the correction", "known_error": "Hydrogen's levels were 0.07 eV from measured ones on average in eight semiconductors; formation energies were 0.5 eV off for Schottky and Frenkel pairs, nearly all in halides, and a like calculation of neutral oxygen vacancies was 0.8 eV off."}, "notes": ["Charges from +1 to −1 were calculated, in a supercell of 90 atoms whose images lie 9.9 Å apart. There, at one mean-value k-point, away from Γ, VASP relaxed eleven defect structures with PBEsol, and then, with r²SCAN, the best at each charge that the defect held. A relaxation stops, often at its first step in the second functional, once it is predicted to gain under 4 meV more in the first or 8 meV in the second, and that gain is counted. One that runs out of steps may have up to 50 meV left. The size correction (after Kumagai and Oba) uses a static permittivity of 18 to 59 by axis.", "Only its likeliest places were calculated, so a lower one may have been missed. Only the nearest neighbours are listed, so longer bonds may be left out."], "caution": "Some of these results are doubtful; see the notes after them.", "values": {"host_band_gap_eV": 1.45, "stable_charges": [1, 0], "transition_levels": [{"charges": "+1/0", "above_valence_band_eV": 1.45, "below_conduction_band_eV": 0.0, "kind": "shallow donor"}], "formation_energy_with_fermi_level_at_valence_band_top_eV": {"+1": -0.17, "0": 1.28}, "formation_energy_with_fermi_level_in_mid_gap_eV": 0.56, "growth_for_these_energies": {"favours_the_defect": "most", "chemical_potentials_from_elements_at_0_K_eV": {"H": -0.71}, "in_equilibrium_with": ["H₂ gas at 1000 K and 1 bar"]}}, "structure": {"cell": {"a": 3.309, "c": 5.73}, "sites": [["Mg", "1a", 0, 0, 0], ["Zn", "2d", "1/3", "2/3", 0.3476], ["N", "2d", "1/3", "2/3", 0.7665]], "relaxed_in": "r²SCAN", "starting_structure": "a calculated one from the Alexandria database"}, "ground_state": {"method": "r²SCAN", "program": "our DFT code", "energy_above_hull_meV_per_atom": 30, "magnetic_order": "none"}, "notes_on_the_results": {"notes": ["Aligned by the mean electrostatic potential, HSE06's valence-band top lies 0.64 eV below r²SCAN's, and its conduction-band bottom 0.10 eV above r²SCAN's, whose gap is 0.71 eV with the supercell's settings. Unless it is said below, a deep level stays put while those edges move, so its depth changes by that edge's shift.", "The level (+1/0) is shallow: no deeper state of its electron was found by a search that began in PBEsol, and a hydrogen-like model with a calculated band mass of 0.13 free-electron masses binds it by under 0.01 eV.", "At a charge of +1, it has 1 N at 1.04 Å.", "With the Fermi level at the valence-band top, the formation energy is 3.90 eV at a charge of −1. By these runs that charge is never stable, and in a larger cell the defect may not keep it.", "H₂ is taken as no richer than at 1000 K and 1 bar, and all else is at 0 K. With the Fermi level less than 0.17 eV above the valence-band top its energy is below zero, so it would form until it had pushed the Fermi level back.", "The remaining notes are on the crystal's structure and ground state.", "At its size, the gap in r²SCAN is typically 20 to 40% too narrow, by our tests, and can be under half the real one."]}, "run_times": {"this_property": ["Our DFT code, r²SCAN single point (5 atoms, 196 k-points): 4 s on 4 vCPUs (AMD EPYC).", "Our DFT code, HSE06 single point (5 atoms, 320 k-points): 12 s on 16 vCPUs (AMD EPYC).", "Our DFT code, r²SCAN single point with band energies (5 atoms, 375 k-points, bands at 4 k-points): 5 s on 4 vCPUs (AMD EPYC).", "Our DFT code, r²SCAN DFPT Γ-point phonons, permittivity and Born charges with their ground state (5 atoms, 847 k-points, further k-points of its own for the field's response): 34 s on 4 vCPUs (Intel Xeon 6975P-C).", "pydefect, finite-size charge corrections, 11 runs: 2 to 3 s each on 4 vCPUs (AMD EPYC), summing to 29 s.", "Its runs, timed or not, include those on the perfect crystal, and any on an element, but not those behind its hull of competing phases."]}}